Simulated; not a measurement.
{"formula": "YPd2Au6", "space_group": "C2/m", "property": "orbital make-up of the electronic states", "method": {"name": "r²SCAN, with Löwdin's projections of the states", "program": "our DFT code", "known_error": "In our tests on 61 crystals, our DFT code and VASP agreed within 0.05 eV on a centre and 1 point on a share nine times in ten, but another choice of orbitals often changes a share by 10 to 60% of itself, and typically moves a centre by 0.1 eV, or by 0.3 for an early metal's d and 0.7 for a metal's p."}, "notes": ["Our DFT code projects the states on free atoms' orbitals, made orthogonal by Löwdin's method, and our own script averages over energy, so counts and shares are approximate.", "A shell's centre is the mean energy of the middle 80% of its filled states, over all its element's atoms, and its marks are the means around their 10% and 90% points. Its count includes its share of the bonds, so a formally empty shell has one too.", "Energies are from the Fermi level, and states are counted down to −12 eV, or −17 for Y 4d. A shell may have gaps between its marks, so its centre is a mean and needn't be a level. Weight in a distant band can pull a mark far out, and the centre too.", "Densities of states are of both spins, and are converged to about 5%, except beside narrow peaks and in dips. Those at the Fermi level are averaged over about 0.1 eV, so beside a steep edge they take in its tail.", "The d shell of Y is wide enough to take in part of the neighbours' states, so its weight in the filled states and at the Fermi level can be too high.", "These states are calculated without spin–orbit coupling, which would split Au 5d."], "caution": "Some of these results are doubtful; see the notes after them.", "structure": {"cell": {"a": 12.499, "b": 4.079, "c": 6.628, "beta": 108.65}, "sites": [["Y", "2a", 0, 0, 0], ["Pd", "4i", 0.4481, 0, 0.6692], ["Au", "4i", 0.1089, 0, 0.661], ["Au", "4i", 0.2256, 0, 0.3402], ["Au", "4i", 0.3301, 0, 0.9903]], "relaxed_in": "r²SCAN", "starting_structure": "a calculated one from the Alexandria database"}, "values": {"filled_shells": {"Y 4d": {"electrons_per_atom": 2.1, "centre_eV": -3.51, "lower_mark_eV": -6.3, "upper_mark_eV": -0.6}, "Pd 4d": {"electrons_per_atom": 9.4, "centre_eV": -2.56, "lower_mark_eV": -4.9, "upper_mark_eV": -1.4}, "Au 5d": {"electrons_per_atom": 9.7, "centre_eV": -4.48, "lower_mark_eV": -6.2, "upper_mark_eV": -2.4}}, "states_at_the_fermi_level_per_eV_per_atom": 0.27, "mean_states_per_eV_per_atom_in_ranges_from_the_fermi_level": {"−1.5 to 0 eV": 0.42, "−0.3 to 0 eV": 0.28, "0 to 0.3 eV": 0.27, "0 to 1.5 eV": 0.34}, "shares_at_the_fermi_level_percent": {"Y 4d": 17, "Au 5d": 16, "Pd 4d": 14, "the rest": 53}, "states_at_the_fermi_level_per_eV_per_atom_of_its_element": {"Y 4d": 0.4, "Pd 4d": 0.17, "Au 5d": 0.066}}, "ground_state": {"method": "r²SCAN", "program": "our DFT code", "energy_above_hull_meV_per_atom": 22, "magnetic_order": "none"}, "notes_on_the_results": {"notes": ["Within 1.5 eV of the Fermi level the density of states, per eV and atom and averaged over about 0.1 eV, is highest (0.96) at the lower end of that range. Within 1.5 eV of the Fermi level it is lowest (0.26) at +0.20 eV.", "The rest of the states lies in shells that aren't named, such as most elements' outer s, or in no orbital, as between the atoms. At the Fermi level it is so large that the named shells are a poor description. Most metals' empty p shells aren't projected on, so their neighbours' counts and shares take in part of that weight."]}, "run_times": {"this_property": ["Our DFT code, r²SCAN single point with density of states (9 atoms, 486 k-points, 3,179-point k-mesh for the density of states): 56 s on 16 vCPUs (AMD EPYC)."]}}